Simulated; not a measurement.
{"guest": "O", "face": "Pd(111)", "about": "O on the face and between the atoms under it. That bears on whether it gathers at the face of a growing film of Pd, or is buried in it.", "coverage": "6 O atoms in the cell, or 10.1 on each nm². One goes under the face while the others stay on their sites.", "method": "Plane-wave PAW DFT in VASP 6.6.1, with its usual datasets at 450 eV. rev-vdW-DF2 made the structures, from the proposals of the learned potential PET-MAD. RPBE, BEEF-vdW and r²SCAN+rVV10 are single points on those, with all lengths scaled to each one's own lattice. The face is an ideal one, in a small cell with no other defect, and energies are electronic unless they say otherwise. The slab is Pd54, 11.3 Å thick with its lowest 18 atoms held, in a cell of 0.60 nm² by 24.8 Å. Its k-mesh is 3×3 for structures and 4×4 shifted for energies, which are extrapolated from a Gaussian smearing of 0.2 eV, and have a dipole correction. The slab's runs have no spin, and each state was tested for a magnet from one start in rev-vdW-DF2. Against rev-vdW-DF2's, lengths are +1.8% in RPBE, +1.8% in BEEF-vdW, -0.3% in r²SCAN+rVV10. A depth is measured from the surface that a ball of radius 4 Å traces as it rolls over the film's nuclei. An atom is on the face where that is negative, shallow down to 2.15 Å, and deep from there to 4.3 Å.", "search": "PET-MAD relaxed 64 layers on the lone atom's sites, and DFT 3 of them. The layer is the lowest whose atoms all stay apart and on the face. The atom that goes under is PET-MAD's most weakly bound, among those whose removal moves no other by over 0.9 Å, if there are any. PET-MAD relaxed 282 starts of that atom, on the face and under it, and found 38 minima that leave the other atoms on their sites. DFT relaxed the lowest few of each zone. A zone's state is the lowest that ended there. Any structure in which whole planes of the film had slid was set aside, even if lower, since these values are for the unfaulted film. PET-MAD then tried 96 bands between near minima, and 48 pushes of the atom. A top is the highest saddle that DFT converged on the lowest route that was found between two states, and was followed down on both sides. A route may begin at any site on the face whose depth is less than −0.8 Å, since moves along the face are taken to be easier. A lower state or route may exist, and a hop this near the face needn't have the bulk's barrier. Last, as a test, each buried state with a film atom over 0.6 Å off its clean site was shaken at random, by about 0.08 Å an atom, and relaxed again. One such shake can miss an unstable state.", "known_errors": ["Our check against measurements, mostly quoted ones, had only lone atoms in pure metals, with no halogen and only two on a lattice site. It added the interstitials' zero-point energies. For the deepest H's energy against the enthalpy of solution in the bulk, in 14 cases (H), rev-vdW-DF2 was off by a mean 0.11 eV (24% of their mean size), and by 21% in the changes between them, which met our mark. The first figure is 42% in RPBE, 52% in BEEF-vdW and 23% in r²SCAN+rVV10. For the face's state against the deepest, beside the enthalpy of segregation, in 15 cases (C, S, Si and H), rev-vdW-DF2 was off by a mean 0.29 eV (23% of their mean size), and by 56% in the changes between them, which missed our mark. The first figure is 25% in RPBE, 25% in BEEF-vdW and 30% in r²SCAN+rVV10. Those on a lattice site were off by 0.70 eV (50%) and 0.75 eV (79%), against measurements that we had marked beforehand as weak.", "For the barriers against measured ones, most of which are of diffusion in the bulk and were set beside the inner hop's, in 15 cases (C, H, N and O), rev-vdW-DF2 was off by a mean 0.24 eV (18% of their mean size), and by 34% in the changes between them, which missed our mark. The first figure is 17% in RPBE, 19% in BEEF-vdW and 19% in r²SCAN+rVV10.", "In random samples, the differences between a case's states and tops moved by a mean 0.01 eV (1% of their mean size) and at most 0.10 eV, in 174 cases, with two more k-points each way in rev-vdW-DF2. Lone atoms' formation energies then moved by a mean 0.01 eV (1% of their mean size) and at most 0.14 eV, in 171 cases. The Bader charges' grid wasn't tested.", "Our DFT code, a second code with its own datasets, differed on the energies between states and tops by a mean 0.02 eV (1% of their mean size) and at most 0.14 eV, in 122 cases, and in r²SCAN+rVV10 by a mean 0.02 eV (1% of their mean size) and at most 0.15 eV, in 122 cases. It didn't repeat the formation energies.", "On lattice sites, a larger slab moved those differences in rev-vdW-DF2 by a mean 0.11 eV (13% of their mean size) and at most 0.53 eV, in 18 cases, and the formation energies by a mean 0.09 eV (5% of their mean size) and at most 0.59 eV, in 20 cases.", "Between the atoms, a larger slab moved those differences in rev-vdW-DF2 by a mean 0.08 eV (4% of their mean size) and at most 0.37 eV, in 9 cases, and the formation energies by a mean 0.05 eV (4% of their mean size) and at most 0.20 eV, in 9 cases.", "With three times the starts, on the same potential, 1 of 119 states and 1 of 15 tops were new or over 0.05 eV lower."], "states": {"on the face": {"mean_formation_energy_eV": {"from": "H2O less H2, in the gas", "rev-vdW-DF2": 1.49, "RPBE": 1.88, "BEEF-vdW": 1.72, "r²SCAN+rVV10": 1.51, "range": "0.39 eV, 24% of their mean size", "signs": "agree"}, "in_rev-vdW-DF2": {"depth_Å": -1.49, "height_over_the_clean_face's_outermost_atoms_Å": 1.19, "nearest_neighbours_Å": {"Pd": [2.0, 2.0, 2.0]}, "nearest_other_guest_Å": 2.76, "bader_charge_e": -0.59, "largest_move_of_a_film_atom_Å": 0.08, "strain_energy_of_the_film_without_its_guests_on_the_structures_mesh_eV": 0.17, "wavenumbers_cm-1": "403 406 447", "it_and_its_neighbours_Å": "O 0.00 0.00 1.19; Pd 1.38 0.86 0.03; Pd -1.43 0.77 0.03; Pd 0.05 -1.63 0.03; O 2.76 0.00 1.19; O -1.38 2.39 1.19; O 4.15 2.39 1.19; O 0.00 4.79 1.19; O -1.38 -2.39 1.19"}}, "shallow": {"energy_over_that_on_the_face_eV": {"rev-vdW-DF2": 0.01, "RPBE": -0.09, "BEEF-vdW": -0.26, "r²SCAN+rVV10": -0.15, "range": "0.27 eV, 212% of their mean size", "signs": "too near zero to tell"}, "in_rev-vdW-DF2": {"depth_Å": 0.73, "height_over_the_clean_face's_outermost_atoms_Å": -0.49, "nearest_neighbours_Å": {"Pd": [1.94, 1.95, 1.95]}, "nearest_other_guest_Å": 2.6, "bader_charge_e": -0.72, "largest_move_of_a_film_atom_Å": 1.36, "strain_energy_of_the_film_without_its_guests_on_the_structures_mesh_eV": 2.29, "wavenumbers_cm-1": "411 524 613", "it_and_its_neighbours_Å": "O 0.00 0.00 -0.49; Pd 0.21 0.11 -2.41; Pd 0.22 1.74 0.36; Pd 1.64 -0.65 0.35; O -1.40 1.08 1.50; O -1.09 -4.04 1.19; O 0.30 3.42 1.32; O 0.26 -1.59 1.55; O 3.20 -1.37 1.27"}}, "deep": {"energy_over_that_on_the_face_eV": {"rev-vdW-DF2": 0.77, "RPBE": 0.63, "BEEF-vdW": 0.52, "r²SCAN+rVV10": 0.64, "range": "0.25 eV, 39% of their mean size", "signs": "agree"}, "in_rev-vdW-DF2": {"depth_Å": 3.78, "height_over_the_clean_face's_outermost_atoms_Å": -3.7, "nearest_neighbours_Å": {"Pd": [1.95, 1.95, 1.96, 1.98]}, "nearest_other_guest_Å": 5.38, "bader_charge_e": -0.7, "largest_move_of_a_film_atom_Å": 0.55, "strain_energy_of_the_film_without_its_guests_on_the_structures_mesh_eV": 1.57, "wavenumbers_cm-1": "494 508 515", "it_and_its_neighbours_Å": "O 0.00 0.00 -3.70; Pd 1.52 0.90 -4.52; Pd -0.02 -1.75 -4.55; Pd -1.53 0.89 -4.53; Pd -0.05 0.03 -1.72; O -0.16 3.34 1.34; O 0.01 -1.79 1.39; O -2.87 -1.62 1.40; O 1.42 0.86 1.42; O -4.07 0.94 1.26"}}}, "barriers": {"rates": "By transition-state theory for one atom, at kT/h over the highest in free energy of the top and the two states, with no tunnelling or count of equivalent paths. Only that atom vibrates, harmonically and as in rev-vdW-DF2, with modes under 50 cm⁻¹ raised to that. At a top it has the two modes across its own motion.", "°C": [200, 300, 400], "from the face to the shallow state": {"route": "PET-MAD's route has 7 saddles, of which DFT tried the highest 4. DFT tried the tops of 3 routes.", "inward": {"barrier_eV": {"rev-vdW-DF2": 0.77, "RPBE": 0.55, "BEEF-vdW": 0.55, "r²SCAN+rVV10": 0.79, "range": "0.24 eV, 36% of their mean size"}, "rev-vdW-DF2_zero_point_change_to_the_top_eV": -0.03, "rev-vdW-DF2_prefactor_at_300_°C_per_s": "8.6e+12", "log10_rate_constant_per_s": {"rev-vdW-DF2": [5.0, 6.5, 7.4], "RPBE": [7.4, 8.4, 9.1], "BEEF-vdW": [7.4, 8.4, 9.1], "r²SCAN+rVV10": [4.8, 6.3, 7.3], "range": [2.6, 2.1, 1.8]}}, "outward": {"barrier_eV": {"rev-vdW-DF2": 0.76, "RPBE": 0.64, "BEEF-vdW": 0.81, "r²SCAN+rVV10": 0.94, "range": "0.30 eV, 38% of their mean size"}, "rev-vdW-DF2_zero_point_change_to_the_top_eV": -0.05, "rev-vdW-DF2_prefactor_at_300_°C_per_s": "1.2e+13", "log10_rate_constant_per_s": {"rev-vdW-DF2": [5.4, 6.8, 7.8], "RPBE": [6.7, 7.9, 8.7], "BEEF-vdW": [4.9, 6.4, 7.4], "r²SCAN+rVV10": [3.5, 5.3, 6.5], "range": [3.2, 2.6, 2.2]}}, "top_in_rev-vdW-DF2": {"depth_Å": -1.37, "height_over_the_clean_face's_outermost_atoms_Å": 1.35, "nearest_neighbours_Å": {"Pd": [1.94, 2.03, 2.03]}, "nearest_other_guest_Å": 2.66, "bader_charge_e": -0.62, "largest_move_of_a_film_atom_Å": 1.03, "strain_energy_of_the_film_without_its_guests_on_the_structures_mesh_eV": 1.24, "wavenumbers_cm-1": "346 427", "it_and_its_neighbours_Å": "O 0.00 0.00 1.35; Pd 1.65 0.95 0.99; Pd -1.25 0.89 0.01; Pd 0.15 -1.53 0.01; O 1.24 2.79 1.36; O -1.49 3.93 1.22; O -1.25 -2.33 1.16; O 3.04 -0.32 1.36; O -2.65 0.08 1.16"}, "minima_on_its_two_sides_in_rev-vdW-DF2": {"outer": {"is": "with a further guest on another site", "depth_Å": -1.46, "eV_against_the_top_on_the_structures_mesh": -0.6}, "inner": {"is": "with a further guest on another site", "depth_Å": -1.23, "eV_against_the_top_on_the_structures_mesh": -0.06}}}, "from the shallow state to the deep state": {"route": "PET-MAD's route has 5 saddles, of which DFT tried the highest 3. DFT tried the tops of 2 routes.", "inward": {"no_single_barrier_or_rate": "On PET-MAD the route passes a minimum 0.5 eV under this state, at a depth of 0.9 Å, from which it has to climb 1.7 eV. If it is that deep, it would hold the atom, and the top's height wouldn't give the time that this way takes.", "top_over_this_state_eV": {"rev-vdW-DF2": 1.39, "RPBE": 1.14, "BEEF-vdW": 1.17, "r²SCAN+rVV10": 1.45, "range": "0.31 eV, 24% of their mean size"}}, "outward": {"no_single_barrier_or_rate": "In rev-vdW-DF2 on the structures' mesh, the route passes a minimum 0.19 eV under this state, at a depth of 3.9 Å, from which it has to climb 0.83 eV. That minimum would hold the atom, and the top's height wouldn't give the time that this way takes.", "top_over_this_state_eV": {"rev-vdW-DF2": 0.63, "RPBE": 0.42, "BEEF-vdW": 0.39, "r²SCAN+rVV10": 0.66, "range": "0.27 eV, 51% of their mean size"}}, "top_in_rev-vdW-DF2": {"depth_Å": 2.61, "height_over_the_clean_face's_outermost_atoms_Å": -1.91, "nearest_neighbours_Å": {"Pd": [1.92, 1.94, 1.96]}, "nearest_other_guest_Å": 3.85, "bader_charge_e": -0.7, "largest_move_of_a_film_atom_Å": 1.41, "strain_energy_of_the_film_without_its_guests_on_the_structures_mesh_eV": 3.93, "wavenumbers_cm-1": "478 611", "it_and_its_neighbours_Å": "O 0.00 0.00 -1.91; Pd 1.65 0.62 -1.14; Pd -1.79 0.69 -2.17; Pd -0.35 -1.88 -2.31; O 2.35 -3.19 1.24; O -0.55 -2.25 1.48; O 4.09 -0.91 1.37; O -0.57 1.58 1.56; O 2.54 1.59 1.55"}, "minima_on_its_two_sides_in_rev-vdW-DF2": {"outer": {"is": "with a further guest on another site", "depth_Å": 1.75, "eV_against_the_top_on_the_structures_mesh": -1.2}, "inner": {"is": "with a further guest on another site", "depth_Å": 3.65, "eV_against_the_top_on_the_structures_mesh": -0.34}}}}, "doubts": ["Some of these results are doubtful; see the notes after them."], "notes_on_the_results": {"doubts": ["The shallow state has one of the film's atoms 1.3 Å off its site, so its energy includes that rearrangement.", "The shallow state isn't the lowest that was found. A structure with one of the film's atoms moved by over 1.5 Å lies 0.27 eV lower, in rev-vdW-DF2 on the structures' mesh, and such structures weren't sought for themselves.", "The top before the shallow state is mainly a motion of other atoms than the one that goes in, so its prefactors are rough."]}, "run_times": ["rev-vdW-DF2 single points on a crystal at several volumes in VASP (1 atoms): 374 s on 16 vCPUs (AMD EPYC).", "RPBE single points on a crystal at several volumes in VASP (1 atoms): 25 s on 16 vCPUs (AMD EPYC).", "BEEF-vdW single points on a crystal at several volumes in VASP (1 atoms): 225 s on 16 vCPUs (Intel Xeon).", "r²SCAN+rVV10 single points on a crystal at several volumes in VASP (1 atoms): 84 s on 16 vCPUs (AMD EPYC).", "a search with the learned potential PET-MAD, 9 runs (54 to 60 atoms): 21 to 4,045 s each on 16 vCPUs (AMD EPYC, Intel Xeon).", "rev-vdW-DF2 relaxation of a slab in VASP, with the learned potential PET-MAD choosing the steps, 18 runs (54 to 60 atoms): 540 to 2,267 s each on 16 vCPUs (AMD EPYC, Intel Xeon).", "rev-vdW-DF2 single point on a slab in VASP, with Bader's charges by critic2, 8 runs (54 to 60 atoms): 596 to 1,251 s each on 16 vCPUs (AMD EPYC, Intel Xeon).", "RPBE, BEEF-vdW and r²SCAN+rVV10 single points on a slab in VASP, 6 runs (54 to 60 atoms): 1,892 to 5,468 s each on 16 vCPUs (AMD EPYC, Intel Xeon).", "rev-vdW-DF2 test for spin in VASP (54 atoms): 1,573 s on 16 vCPUs (AMD EPYC).", "rev-vdW-DF2 test for spin, force constants of a guest, and single point without it in VASP, 5 runs (60 atoms): 2,660 to 3,981 s each on 16 vCPUs (AMD EPYC, Intel Xeon).", "rev-vdW-DF2 search for a saddle in VASP, with the learned potential PET-MAD choosing the steps, 10 runs (60 atoms): 1,165 to 2,988 s each on 16 vCPUs (AMD EPYC, Intel Xeon).", "rev-vdW-DF2 relaxations from a saddle's two sides in VASP, with the learned potential PET-MAD choosing the steps, 2 runs (60 atoms): 2,836 to 5,887 s each on 16 vCPUs (AMD EPYC).", "rev-vdW-DF2 band between two minima in VASP, with the learned potential PET-MAD choosing the steps (60 atoms): 2,703 s on 32 vCPUs (AMD EPYC).", "rev-vdW-DF2 relaxation of a molecule, and its single points in four functionals, in VASP, 2 runs (2 to 3 atoms): 132 to 209 s each on 16 vCPUs (AMD EPYC)."]}